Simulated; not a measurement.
{"formula": "Cu5Al2", "space_group": "Cccm", "property": "Bader charges", "method": {"name": "r²SCAN, with Bader's analysis of the density", "program": "our DFT code", "known_error": "In our tests on over 100 crystals, our DFT code's and VASP's mean charges of an element differed by 0.01 e in the median, and by about 0.3 e at most, in perchlorates, where our DFT code's match a calculation with all the electrons."}, "notes": ["Sites are numbered by element in the order of the structure's list, and are given only where an element's atoms differ by 0.05 e or more.", "A Bader charge is not an oxidation state: in a salt it's usually smaller, and in an alloy it also counts how the atoms share the space.", "Our own script averages the atoms' charges, and gives any maximum of the density on a bond between two like atoms of a non-metal or metalloid to those atoms.", "Electrons between the atoms, as in an electride, count as an atom's unless the density has a maximum there."], "values": {"mean_charges_e": {"Cu": -0.62, "Al": 1.55}, "charges_of_unlike_sites_e": {"Cu1": -0.61, "Cu2": -0.5, "Cu3": -0.74}, "mean_basin_volumes_Å3": {"Cu": 14.4, "Al": 8.2}}, "structure": {"cell": {"a": 6.103, "b": 11.123, "c": 5.202}, "sites": [["Cu", "4a", 0, 0, 0.25], ["Cu", "8h", 0, 0.2298, 0.25], ["Cu", "8l", 0.2179, 0.3783, 0], ["Al", "8l", 0.1933, 0.6036, 0]], "relaxed_in": "r²SCAN", "starting_structure": "a calculated one from the Alexandria database"}, "ground_state": {"method": "r²SCAN", "program": "our DFT code", "energy_above_hull_meV_per_atom": 71, "magnetic_order": "none"}, "notes_on_the_results": {"notes": ["The remaining notes are on the crystal's structure and ground state.", "The crystal's relaxation began in space group C2/c with 14 atoms in the primitive cell, and ended within 0.03 Å of the higher symmetry of space group Cccm."]}, "run_times": {"this_property": ["Our DFT code, r²SCAN single point with Bader charges (14 atoms, 504 k-points): 29 s on 16 vCPUs (Intel Xeon)."]}}